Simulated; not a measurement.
{"formula": "Ba12Au6Bi", "space_group": "Im-3", "property": "orbital make-up of the electronic states", "method": {"name": "r²SCAN, with Löwdin's projections of the states", "program": "our DFT code", "known_error": "In our tests on 61 crystals, our DFT code and VASP agreed within 0.05 eV on a centre and 1 point on a share nine times in ten, but another choice of orbitals often changes a share by 10 to 60% of itself, and typically moves a centre by 0.1 eV, or by 0.3 for an early metal's d and 0.7 for a metal's p."}, "notes": ["Our DFT code projects the states on free atoms' orbitals, made orthogonal by Löwdin's method, and our own script averages over energy, so counts and shares are approximate.", "The values leave out spin–orbit coupling."], "caution": "Some of these results are doubtful; see the notes after them.", "values": {"filled_shells": null, "shares_at_the_fermi_level_percent": null}, "structure": {"cell": {"a": 11.621}, "sites": [["Ba", "24g", 0, 0.1774, 0.3061], ["Au", "12e", 0.1267, 0, 0.5], ["Bi", "2a", 0, 0, 0]], "relaxed_in": "r²SCAN", "starting_structure": "a calculated one from the Alexandria database"}, "ground_state": {"method": "r²SCAN", "program": "our DFT code", "energy_above_hull_meV_per_atom": 40, "magnetic_order": "none", "kind_of_order_is_decided_in_this_method": false}, "notes_on_the_results": {"notes": ["A run for this analysis departs from the ground state's: a moment differs by 0.37 μB. So one of the two isn't converged, or they are in different states. For that reason its figures, which follow, don't count as the crystal's values. Filled states per atom, of the shells that this analysis covers, with their centre, and in brackets their mean energies around the 10% and the 90% mark: Ba 5p, 6.0 electrons at −14.49 eV (−14.74 to −14.31); Au 5d, 9.8 electrons at −4.70 eV (−5.30 to −4.28); Bi 6s, 1.9 electrons at −10.40 eV (−10.42 to −10.14); Bi 6p, 4.9 electrons at −1.91 eV (−2.26 to −0.96). Energies are from the Fermi level, and states are counted down to −12 eV, or −17 for Ba 5p, Bi 6s and Bi 6p. A shell may have gaps between its marks, and a little weight in a distant band can pull either one far out.", "A run for this analysis departs from the ground state's: a moment differs by 0.37 μB. So one of the two isn't converged, or they are in different states. For that reason its figures, which follow, don't count as the crystal's values. States at the Fermi level, per eV and per atom of each element: Ba 5d 1.344, Au 5d 0.046, Bi 6s 0.021 and Bi 6p 0.385. So the states there are 75% Ba 5d, 1% Au 5d, 2% Bi 6p and 22% in other orbitals. The d shell of Ba is wide enough to take in part of its neighbours' states, so its share can be too high. All the states, of both spins, per eV and atom: 1.129 at the Fermi level. Below it they average 0.883 over 0.3 eV and 0.525 over 1.5 eV, and above it 0.964 and 1.113. Within 1.5 eV of the Fermi level, and averaged over about 0.1 eV, that density is highest (1.52) at +1.35 eV. It is lowest (0.050) at the lower end of that range.", "The remaining notes are on the crystal's structure and ground state.", "No moments are counted, by the atomic spheres and the net moment, but the run that gives the ground state's energy is spin-polarised, which the real crystal may not be. Its spin density's absolute value adds up to 0.21 μB per atom. Other results here may be for a state without spin. A rougher run with a net moment of 2 μB held in the primitive cell lay 6.2 meV per atom lower, so a state with moments probably lies lower."]}, "run_times": {"this_property": ["Our DFT code, r²SCAN single point with density of states, 4 runs (19 atoms, 8×8×8 k-mesh for the density of states, spin-polarised): from 2.8 min (5×5×5 k-mesh) to 7.9 min (7×7×7 k-mesh) on 16 vCPUs (Intel Xeon), summing to 20 min.", "Of these, the runs added for the analysis of the shells (methods run: r²SCAN) used 2.1 vCPU-hours.", "Of these, the runs added for the analysis of the Fermi level (methods run: r²SCAN) used 3.2 vCPU-hours.", "A calculation may also rest on runs that weren't added for it."]}}